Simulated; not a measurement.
{"formula": "Cs4Na2ScGaF12", "space_group": "R-3m", "property": "spin–orbit splittings at the band edges", "method": {"name": "r²SCAN with spin–orbit coupling", "program": "dft", "known_error": "In our tests on 11 semiconductors with no atom heavier than tellurium, r²SCAN's split-off energies were typically 5% under the measured ones (in Carrier and Wei, arXiv:cond-mat/0403409), while its gaps are usually too narrow, and its spin splittings have had only one test against measurement (Sakano et al., arXiv:1205.3005)."}, "notes": ["The bands, and so the gap, were made self-consistent with spin–orbit coupling, with no atom moved.", "The crystal has an inversion, which with time reversal keeps every level twofold, so no band's spins are split.", "Coordinates of k are in the reciprocal axes of the conventional cell.", "The remaining notes are on the crystal's structure and ground state.", "The gap of a halide in r²SCAN is typically 25 to 35% too narrow, by our tests."], "structure": {"cell": {"a": 6.291, "c": 30.634}, "sites": [["Cs", "6c", 0, 0, 0.1288], ["Cs", "6c", 0, 0, 0.2808], ["Na", "6c", 0, 0, 0.405], ["Sc", "3a", 0, 0, 0], ["Ga", "3b", 0, 0, 0.5], ["F", "18h", 0.1404, 0.8596, 0.4629], ["F", "18h", 0.1525, 0.8475, 0.0377]], "relaxed_in": "r²SCAN", "starting_structure": "a calculated one from the Materials Project"}, "values": {"r²SCAN_gap_without_the_coupling_eV": 7.6, "r²SCAN_gap_with_the_coupling_eV": 7.6, "valence_top_at": "near k = (0, 0.25, 1)", "conduction_bottom_at": "Γ", "valence_spin_splitting_meV": 0, "valence_spin_splitting_coefficient_α_eV_Å": 0, "conduction_spin_splitting_meV": 0, "conduction_spin_splitting_coefficient_α_eV_Å": 0}, "ground_state": {"method": "r²SCAN", "program": "dft", "energy_above_hull_meV_per_atom": 0, "magnetic_order": "none"}, "notes_on_the_results": {"notes": ["Without the coupling, neither edge is a threefold level that lies clear of the other bands, so no split-off energy is given."]}, "run_times": {"this_property": ["r²SCAN+SOC single point with band energies (20 atoms, 32 k-points, with a search for the band edges over many further k-points): 15 s on 16 vCPUs (AMD EPYC)."]}}